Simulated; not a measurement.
{"formula": "Cs3NaOs2O9", "space_group": "P6_3/mmc", "property": "band gap", "method": {"name": "HSE06, without phonons or spin–orbit coupling", "program": "dft", "known_error": "In our one test on a magnet of a 4d or 5d metal HSE06's gap was about 2 eV wider than the measured one, and in 44 magnetic insulators of 3d metals it missed by 0.7 eV on average."}, "notes": ["Whether the gap is direct is judged in the zone of the magnetic cell, which is twice as large as the crystal's primitive cell and folds its bands.", "HSE06 with spin–orbit coupling isn't set up here for magnets.", "Spin–orbit coupling, which is left out, may change this gap.", "An atomic sphere holds only a third to three quarters of a 4d or 5d ion's spin.", "The remaining notes are on the crystal's structure and ground state.", "The ground state's band edges weren't searched for again with spin–orbit coupling, so its gap with that may be too wide. The ground state's two gaps alone don't show whether spin–orbit coupling has inverted the bands.", "The magnetic orders were compared without spin–orbit coupling, which is strong on Os, and can change which is lowest.", "r²SCAN can choose the wrong magnetic order, or give one to a crystal that really has none."], "caution": "Some of these results are doubtful; see the notes after them.", "structure": {"cell": {"a": 6.352, "c": 14.644}, "sites": [["Cs", "2b", 0, 0, 0.25], ["Cs", "4f", "1/3", "2/3", 0.1018], ["Na", "2a", 0, 0, 0], ["Os", "4f", "1/3", "2/3", 0.652], ["O", "6h", 0.5397, 0.0794, 0.25], ["O", "12k", 0.1908, 0.3816, 0.5925]], "relaxed_in": "r²SCAN", "starting_structure": "a guess, made by putting other elements into another crystal's structure, and relaxing or resizing it with learned potentials"}, "values": {"band_gap_eV": 0.91, "gap_type": "direct", "least_direct_gap_eV": 0.91, "band_gap_with_spin_orbit_eV": null, "sizes_of_the_largest_moments_within_atomic_spheres_μB": {"Os": 0.36, "O": 0.13}}, "ground_state": {"method": "r²SCAN", "program": "dft", "energy_above_hull_meV_per_atom": 0, "band_gap_eV": 0.24, "band_gap_with_spin_orbit_eV": 0.17, "magnetic_order": "antiferromagnetic"}, "notes_on_the_results": {"notes": ["HSE06 can hold up moments and open a false gap in a compound of a 4d or 5d metal that is really a metal, as many ruthenates and molybdates are."]}, "run_times": {"this_property": ["HSE06 single point with band energies, 3 runs (60 atoms, 6 k-points, spin-polarised): from 2.9 min (bands at 6 k-points) to 7.5 min (bands at 5 k-points) on 32 vCPUs (Intel Xeon), summing to 13 min.", "PBEsol+U single point, 5 runs (60 atoms, 4 k-points, spin-polarised): 30 to 45 s each on 4 vCPUs (Intel Xeon), summing to 2.9 min.", "PBEsol+U search for the lowest filling of the orbitals (60 atoms, 4 k-points, spin-polarised, light settings): 2.9 min on 16 vCPUs (Intel Xeon).", "Together these used 8.1 vCPU-hours."]}}